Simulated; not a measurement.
{"formula": "Cd4TeSeS2", "space_group": "I-42m", "property": "point defect", "of": {"defect": "N on Te's site"}, "method": {"name": "r²SCAN+rVV10 supercell at one k-point, searched from several starting structures in PBEsol, corrected for its size, and set against HSE06's band edges", "program": "VASP 6.6.1, with our DFT code for the band edges and the permittivity, and pydefect 0.10.1 for the correction", "known_error": "Twenty-four acceptors' levels were 0.26 eV from measured ones on average, and mostly too deep; formation energies were 0.5 eV off for Schottky and Frenkel pairs, nearly all in halides, and a like calculation of neutral oxygen vacancies was 0.8 eV off."}, "notes": ["Charges from +1 to −1 were calculated, in a supercell of 48 atoms whose images lie 11.4 Å apart. There, at one mean-value k-point, away from Γ, VASP relaxed ten defect structures with PBEsol, and then, with r²SCAN+rVV10, the best at each charge that the defect held. A relaxation stops, often at its first step in the second functional, once it is predicted to gain under 4 meV more in the first or 8 meV in the second, and that gain is counted. One that runs out of steps may have up to 50 meV left. The size correction (after Kumagai and Oba) uses a static permittivity of 9.8.", "N₂ is taken as no richer than at 1000 K and 1 bar, and all else is at 0 K.", "Only the nearest neighbours are listed, so longer bonds may be left out.", "The remaining notes are on the crystal's structure and ground state.", "Without spin–orbit coupling, a narrow gap in r²SCAN+rVV10 of a compound of Sb, Te, Hg or Tl can be too wide as well as too narrow.", "With spin–orbit coupling a gap in r²SCAN+rVV10 is usually too narrow, so it needn't be nearer the real one than the gap without."], "structure": {"cell": {"a": 6.09, "c": 12.104}, "sites": [["Cd", "8i", 0.2392, 0.2392, 0.3644], ["Te", "2a", 0, 0, 0], ["Se", "2b", 0, 0, 0.5], ["S", "4d", 0, 0.5, 0.25]], "relaxed_in": "r²SCAN+rVV10", "starting_structure": "a calculated one from the Alexandria database"}, "values": {"host_band_gap_eV": 1.59, "stable_charges": [0, -1], "transition_levels": [{"charges": "0/-1", "above_valence_band_eV": 0.09, "below_conduction_band_eV": 1.5, "kind": "shallow acceptor"}], "formation_energy_with_fermi_level_at_valence_band_top_eV": {"+1": 3.88, "0": 3.6, "-1": 3.7}, "formation_energy_with_fermi_level_in_mid_gap_eV": 2.9, "growth_for_these_energies": {"favours_the_defect": "most", "chemical_potentials_from_elements_at_0_K_eV": {"N": -1.03, "Te": -1.03}, "in_equilibrium_with": ["the phases into which the crystal would decompose, in its place", "elemental Cd", "N₂ gas at 1000 K and 1 bar", "solid CdTe from the Materials Project"]}}, "ground_state": {"method": "r²SCAN+rVV10", "program": "our DFT code", "energy_above_hull_meV_per_atom": 24, "magnetic_order": "none"}, "notes_on_the_results": {"notes": ["Aligned by the mean electrostatic potential, HSE06's valence-band top lies 0.28 eV below r²SCAN+rVV10's, and its conduction-band bottom 0.23 eV above r²SCAN+rVV10's, whose gap is 1.08 eV with the supercell's settings. These values leave out spin–orbit coupling, which narrows the ground state's gap by 0.14 eV. Unless it is said below, a deep level stays put while those edges move, so its depth changes by that edge's shift.", "The level (0/−1) is shallow: no deeper state of its hole was found by a search that began in PBEsol, and a hydrogen-like model with a calculated band mass of 0.65 free-electron masses binds it by roughly 0.092 eV. No positive state was found to be stable in the gap (though the crossing (+1/−1) lies only 0.09 eV inside the valence band).", "At a charge of −1, it has 4 Cd at 2.19 Å, where Te had 4 Cd at 2.78 Å.", "At a charge of +1 it or the atoms near it can rearrange, but the best such structure that was found misses being stable by 0.27 eV where it comes nearest: it has 4 Cd at 2.16 Å, where Te had 4 Cd at 2.78 Å, and 2 S atoms have moved 1.1 to 1.2 Å towards the defect's site, and two S have formed a bond of 2.14 Å.", "These energies put the crystal 24 meV per atom above its competing phases of other formulas, which is within the functional's error, so it is taken as level with them, which narrows the chemical potentials' range or fixes them."]}, "run_times": {"this_property": ["Our DFT code, r²SCAN single point, 2 runs (8 atoms): 6 s (75 k-points) and 24 s (200 k-points) on 4 vCPUs.", "Our DFT code, r²SCAN single point with band energies, 3 runs (8 atoms, 75 k-points): from 10 s (bands at 4 k-points) to 15 s (bands at 3 k-points) on 4 vCPUs (Intel Xeon), summing to 36 s.", "Our DFT code, HSE06 single point (8 atoms, 75 k-points): 44 s on 16 vCPUs (AMD EPYC).", "Our DFT code, r²SCAN DFPT Γ-point phonons, permittivity and Born charges with their ground state (8 atoms, 5×5×5 k-mesh, 8×8×8 k-mesh for the density and further k-points of its own for the field's response): 2.3 min on 16 vCPUs (AMD EPYC).", "pydefect, finite-size charge corrections, 9 runs: 2 to 4 s each on 4 vCPUs (AMD EPYC), summing to 26 s.", "Its runs, timed or not, include those on the perfect crystal, and any on an element, but not those behind its hull of competing phases."]}}